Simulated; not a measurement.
{"what": "The passage of one Ga atom through monolayer 1T-PtS₂ with one S vacancy in the upper face.", "series": ["Metals through monolayer 1T-PtS₂ with one S vacancy in the upper face (the metal changes)", "Ga through openings in monolayer 1T-PtS₂ (the opening changes)", "Ga through sheets with one chalcogen vacancy in the upper face (the sheet changes)"], "method": "Plane-wave PAW DFT in our DFT code, with a smooth cutoff about 570 eV, Gaussian smearing of 0.01 eV, a dipole correction and a search for lower electronic states at each minimum and top. Structures, and every value that names no other method, are from r²SCAN+rVV10 on Γ alone, at its own lattice constant. The values of HSE06+rVV10, rev-vdW-DF2, RPBE are single points at those structures, and not their own minima or saddles. HSE06's rVV10 has our DFT code's own fitted damping. RPBE has no dispersion. Each value under energies includes the change that r²SCAN+rVV10 gave on a Γ-centred 3×3 k-mesh. The periodic cell is neutral, with one guest, and the sheet free-standing, with no substrate, metal film or field. Energies are static, with no zero-point or thermal terms, and with collinear spin and no spin–orbit coupling.", "search": "The learned potential PET-MAD-S 1.6 proposed the structures: it dropped the atom on up to ten spots of each face (or of one, where they're alike) and put it at 16 random places in the sheet, all within 2.6 Å of the defect's middle, and relaxed 13 ways through, of which 1 had its minima relaxed in DFT. The minima and tops given here were then relaxed in r²SCAN+rVV10, with every atom free and the cell fixed, the tops by a climbing elastic band. The atom was also dropped into the widest channel in r²SCAN+rVV10 itself. The path is the lowest over all those hops, which may be joined through copies by symmetry. Hops that looked far lower than the highest weren't climbed. No search was made for a path on which one of the sheet's atoms goes on in the guest's place, so a lower route may exist. Bands were split at their relaxed dips, which then count as stops.", "lab_check": "The barriers are unchecked, as we found no measured one for a metal's passage through a known opening. Against related measurements, mostly on supported sheets or bulk crystals, r²SCAN+rVV10 missed two of our marks. Taking a top under the free atom's energy plus 0.3 eV as passable, it gave 4 of 5 reported outcomes (3 of them inferred with DFT's help), but not the only one that was blocked, Au at bilayer silica. For K on graphene it gave a binding 46% (0.46 eV) stronger, and a height just over 7% lower, than those on graphite, against marks of 25% and 7%. It met our marks on 6 bond lengths in graphene's holes (1.2% off on average; 4 are EXAFS fits of N-doped carbon powders) and on adatoms' sites and magnetism (5 of 6 right, but not Co's site).", "known_errors": "The search can miss a lower path or minimum. A second one, with other random starts and twice the effort, moved 5 of 58 random cases' barriers by over 0.1 eV: one down by 0.4 eV (53%), and four up by 8 to 14%. Another learned potential led DFT to a barrier over 0.1 eV lower in 2 of 27 (by 4 to 5%), and to such a deeper minimum in 1 of 28 (by 7% of its binding). Cells about twice as large moved 10 barriers by 0.05 eV on average (1.5% of their mean, but 45% of the smallest), and their binding energies by up to 7%, though the cases that depend most on the k-mesh weren't among them. In 4 cases VASP, on the same structures, differed by up to 0.02 eV in the barrier (at most 8%) and up to 0.13 eV in the binding energy (29% of that one).", "definitions": "A minimum counts if the guest has pulled none of the sheet's atoms from its place and lies within 3.4 Å of the defect's axis, or else only where no other was found. A landing is the lowest such one that an atom dropped from that side relaxed into, which can lie within the sheet, or at which the proposed paths stopped at over 1.8 Å from the middle on that side, if the way from there has the same top. A barrier is the path's top over that landing, so it leaves out the energy to get away again afterwards. The binding energy is the free atom's and the empty sheet's, less that of the deepest minimum that counts, which needn't lie on the path. A height is over the sheet's middle plane, as that lies about the atom. The solid metal is α-Ga. Where the atom slides on from such a landing, over humps of under 0.1 eV, to a minimum that still lies over 0.2 Å on its side, that is the landing instead.", "doubts": ["Some of these results are doubtful; see the notes after them."], "empty_sheet": {"cell": "Pt16S31", "unstrained_lattice_constant_A": 3.524, "faces_are_alike": false, "widest_straight_channel_radius_to_the_nuclei_A": 1.98, "cell_moment_muB": {"r²SCAN+rVV10": 0.0, "HSE06+rVV10": 0.0, "rev-vdW-DF2": 0.0, "RPBE": 0.0}, "highest_filled_and_lowest_empty_level_from_the_upper_vacuum_eV": {"r²SCAN+rVV10": [-6.29, -5.02], "HSE06+rVV10": [-6.51, -4.86]}, "about": "This is the lowest form that was found from starts near the plain cut. One whose atoms have hopped to other sites could be lower.", "largest_move_as_the_opening_relaxed_A": 0.09}, "free_atom_moment_muB": {"r²SCAN+rVV10": 1.0, "HSE06+rVV10": 1.0, "rev-vdW-DF2": 1.0, "RPBE": 1.0}, "outcome": "From above the atom can stop at a height of 2.2 Å, but a way that never rises more than 0.1 eV above that leads on to a minimum that is 0.31 eV lower, in r²SCAN+rVV10 on the coarser k-mesh. So that minimum is taken as the landing. On the way from below the atom meets a trap, out of which it has to climb about 1.7 eV in r²SCAN+rVV10, more than the barrier from that side.", "energies": {"barrier_from_above_eV": {"r²SCAN+rVV10": 1.73, "HSE06+rVV10": 1.85, "rev-vdW-DF2": 1.66, "RPBE": 1.62}, "barrier_from_below_eV": {"r²SCAN+rVV10": 0.98, "HSE06+rVV10": 1.08, "rev-vdW-DF2": 1.31, "RPBE": 1.5}, "binding_energy_eV": {"r²SCAN+rVV10": 3.25, "HSE06+rVV10": 3.37, "rev-vdW-DF2": 2.7, "RPBE": 1.94}, "top_over_the_free_atom_eV": {"r²SCAN+rVV10": -1.52, "HSE06+rVV10": -1.52, "rev-vdW-DF2": -1.03, "RPBE": -0.32}, "deepest_minimum_over_the_solid_metal_eV": {"r²SCAN+rVV10": -0.21}, "top_over_the_solid_metal_eV": {"r²SCAN+rVV10": 1.51}, "deepest_minimum_over_an_adatom_on_the_perfect_sheet_eV": {"r²SCAN+rVV10": -1.44, "HSE06+rVV10": -1.64, "rev-vdW-DF2": -0.92, "RPBE": -0.68}, "top_over_an_adatom_on_the_perfect_sheet_eV": {"r²SCAN+rVV10": 0.28, "HSE06+rVV10": 0.21, "rev-vdW-DF2": 0.75, "RPBE": 0.94}}, "rates": {"about": "log₁₀ of the passages a second of an atom at the upper landing, by Arrhenius's law with an assumed, and not calculated, attempt frequency of 10¹³ per second. It leaves out getting away on the far side, and the atom's leaving by easier ways.", "at_100_C": {"r²SCAN+rVV10": -10.4, "HSE06+rVV10": -12.0, "rev-vdW-DF2": -9.4, "RPBE": -8.9, "spread_in_decades": 3.1}, "at_400_C": {"r²SCAN+rVV10": 0.0, "HSE06+rVV10": -0.9, "rev-vdW-DF2": 0.6, "RPBE": 0.9, "spread_in_decades": 1.7}}, "landing_from_above": {"height_A": 1.12, "nearest_neighbours_A": {"Pt": [2.34, 2.41, 2.42]}, "guest_hirshfeld_moment_muB": 0.08, "guest_bader_charge_e": 0.87, "largest_move_of_a_sheet_atom_A": 0.23, "cell_moment_muB": {"r²SCAN+rVV10": 1.0, "HSE06+rVV10": 1.0, "rev-vdW-DF2": 1.0, "RPBE": 1.0}, "highest_filled_and_lowest_empty_level_from_the_upper_vacuum_eV": {"r²SCAN+rVV10": [-5.8, -5.51], "HSE06+rVV10": [-6.06, -5.43]}}, "landing_from_below": {"height_A": -2.91, "nearest_neighbours_A": {"S": [2.64, 2.71, 2.71], "Pt": [2.95]}, "guest_hirshfeld_moment_muB": 0.0, "guest_bader_charge_e": 0.65, "largest_move_of_a_sheet_atom_A": 0.37, "cell_moment_muB": {"r²SCAN+rVV10": 1.0, "HSE06+rVV10": 1.0, "rev-vdW-DF2": 1.0, "RPBE": 1.0}, "highest_filled_and_lowest_empty_level_from_the_upper_vacuum_eV": {"r²SCAN+rVV10": [-5.71, -5.26], "HSE06+rVV10": [-5.99, -5.16]}}, "top_of_the_path": {"height_A": 0.25, "nearest_neighbours_A": {"Pt": [2.33, 2.38, 2.46]}, "guest_hirshfeld_moment_muB": 0.03, "guest_bader_charge_e": 1.02, "sheet_bonds_opened": ["Pt–S from 2.34 to 3.49 Å"], "sheet_bonds_made": ["Pt–Pt from 3.55 to 2.75 Å"], "largest_move_of_a_sheet_atom_A": 0.96, "cell_moment_muB": {"r²SCAN+rVV10": 1.0, "HSE06+rVV10": 1.0, "rev-vdW-DF2": 1.0, "RPBE": 1.0}, "highest_filled_and_lowest_empty_level_from_the_upper_vacuum_eV": {"r²SCAN+rVV10": [-5.7, -5.25], "HSE06+rVV10": [-6.05, -5.14]}, "energy_of_bending_the_sheet_alone_eV": 3.76}, "lower_minimum_with_an_atom_of_the_sheet_out_of_its_place": {"under_the_deepest_that_counts_eV": 0.24, "height_A": -1.42, "from_the_axis_A": 2.03, "nearest_neighbours_A": {"S": [2.28, 2.3, 2.3], "Pt": [2.37]}, "sheet_bonds_opened": ["Pt–S from 2.34 to 3.28 Å", "Pt–S from 2.40 to 3.90 Å", "Pt–S from 2.34 to 3.28 Å"]}, "path": {"about": "From above to below, in r²SCAN+rVV10, without the finer mesh. Energies count from the landing from above, and the images' include the smearing's entropy.", "steps": [{"minimum_eV": 0.0, "height_A": 1.12, "nearest_neighbours_A": {"Pt": [2.34, 2.41, 2.42]}}, {"hop": "climbed", "images_height_A": [1.12, 0.77, 0.25, -0.07, -0.1], "images_eV": [0.0, 0.66, 1.49, 1.01, 0.41], "images_cell_moment_muB": [1.0, 1.0, 1.0, 1.0, 1.0]}, {"minimum_eV": 0.41, "height_A": -0.1, "nearest_neighbours_A": {"S": [2.29, 2.29], "Pt": [2.35, 2.69, 2.69]}}, {"hop": "climbed", "top_eV": 0.49, "images_height_A": [-0.1, -0.46, -0.55, -0.59, -0.65], "images_eV": [0.41, 0.49, 0.34, 0.08, 0.02], "images_cell_moment_muB": [1.0, 1.0, 1.0, 1.0, 1.0]}, {"minimum_eV": 0.02, "height_A": -0.65, "nearest_neighbours_A": {"S": [2.28, 2.28, 2.3], "Pt": [2.36]}}, {"hop": "climbed", "top_eV": 0.08, "images_height_A": [-0.65, -0.68, -0.84, -1.53, -1.42], "images_eV": [0.02, 0.08, 0.0, -0.09, -0.24], "images_cell_moment_muB": [1.0, 1.0, 1.0, 1.0, 1.0]}, {"minimum_eV": -0.24, "height_A": -1.42, "nearest_neighbours_A": {"S": [2.28, 2.3, 2.3], "Pt": [2.37]}}, {"hop": "climbed", "top_eV": 0.91, "images_height_A": [-1.42, -1.61, -2.01, -2.34, -2.91], "images_eV": [-0.24, 0.09, 0.91, 0.71, 0.44], "images_cell_moment_muB": [1.0, 1.0, 1.0, 1.0, 1.0]}, {"minimum_eV": 0.44, "height_A": -2.91, "nearest_neighbours_A": {"S": [2.64, 2.71, 2.71], "Pt": [2.95]}}], "crosses_this_far_from_the_axis_A": 0.7}, "structures": {"about": "Cartesian positions in Å, from r²SCAN+rVV10, of the guest and of 24 of the sheet's atoms about its way.", "cell": [[14.094, 0.0, 0.0], [-7.047, 12.206, 0.0], [0.0, 0.0, 16.0]], "empty": ["Pt -1.71 0.99 -0.07", "S -1.75 -1.01 -1.29", "Pt -3.51 4.05 0.02", "S -1.72 3.00 1.23", "S -3.53 2.04 -1.23", "Pt 0.00 -1.98 -0.07", "S 1.73 -2.99 1.23", "S 0.00 -4.08 -1.23", "Pt 1.71 0.99 -0.07", "S 3.46 -0.01 1.23", "S 1.75 -1.01 -1.29", "Pt 0.00 4.06 -0.02", "S 1.72 3.00 1.23", "S 0.00 2.02 -1.29", "S -1.77 5.08 -1.25", "Pt 3.51 -2.03 -0.02", "Pt 3.51 4.05 0.02", "S 3.53 2.04 -1.23", "S 1.77 5.08 -1.25", "Pt -5.26 1.01 0.02", "S -3.46 -0.01 1.23", "S -5.28 -1.01 -1.25", "Pt -3.51 -2.03 -0.02", "S -1.73 -2.99 1.23"], "landing_from_above": ["Ga -0.06 0.04 1.18", "Pt -1.86 1.07 0.09", "S -1.73 -0.99 -1.14", "Pt -3.55 4.09 -0.03", "S -1.83 3.11 1.27", "S -3.65 2.11 -1.37", "Pt 0.04 -2.10 0.06", "S 1.80 -3.10 1.26", "S -0.02 -4.19 -1.34", "Pt 1.84 1.01 0.06", "S 3.59 -0.01 1.26", "S 1.77 -1.02 -1.18", "Pt 0.00 4.06 0.04", "S 1.79 3.06 1.28", "S 0.00 1.99 -1.14", "S -1.75 5.08 -1.25", "Pt 3.55 -2.05 0.01", "Pt 3.53 4.07 -0.01", "S 3.62 2.11 -1.34", "S 1.75 5.08 -1.23", "Pt -5.31 1.03 -0.03", "S -3.60 0.03 1.27", "S -5.27 -1.03 -1.25", "Pt -3.52 -2.03 0.04", "S -1.76 -3.08 1.28"], "landing_from_below": ["Ga -1.88 1.09 -2.93", "Pt -1.70 0.98 0.02", "S -1.73 -1.01 -1.23", "Pt -3.53 4.07 -0.03", "S -1.77 3.01 1.21", "S -3.78 2.19 -1.46", "Pt 0.04 -2.01 -0.05", "S 1.75 -3.01 1.25", "S 0.01 -4.11 -1.23", "Pt 1.76 0.97 -0.05", "S 3.48 -0.01 1.25", "S 1.78 -1.03 -1.25", "Pt -0.01 4.06 0.00", "S 1.73 2.99 1.25", "S 0.01 2.00 -1.23", "S -1.75 5.09 -1.26", "Pt 3.53 -2.04 0.01", "Pt 3.51 4.05 0.03", "S 3.56 2.05 -1.23", "S 1.77 5.08 -1.23", "Pt -5.29 1.02 -0.03", "S -3.49 0.03 1.21", "S -5.28 -1.03 -1.26", "Pt -3.52 -2.02 0.00", "S -1.73 -3.00 1.25"], "top_of_the_path": ["Ga -0.32 0.38 0.26", "Pt -2.53 1.10 0.42", "S -1.88 -1.00 -1.20", "Pt -3.55 4.16 -0.01", "S -1.80 3.12 1.26", "S -3.57 2.17 -1.30", "Pt 0.01 -2.03 -0.08", "S 1.74 -3.00 1.18", "S -0.01 -4.20 -1.35", "Pt 1.93 1.05 -0.14", "S 3.57 0.01 1.20", "S 1.82 -1.03 -1.33", "Pt 0.01 4.02 -0.07", "S 1.81 3.02 1.16", "S 0.24 2.10 -1.45", "S -1.76 5.10 -1.27", "Pt 3.55 -2.04 -0.03", "Pt 3.57 4.07 -0.05", "S 3.77 2.13 -1.40", "S 1.79 5.07 -1.29", "Pt -5.26 1.01 0.09", "S -3.79 -0.29 1.68", "S -5.26 -1.04 -1.14", "Pt -3.56 -2.10 0.14", "S -1.69 -3.06 1.25"]}, "notes_on_the_results": {"doubts": ["The finer k-mesh moved r²SCAN+rVV10's binding energy from 2.99 to 3.25 eV, so it probably depends on the cell's size too."]}, "run_times": ["relaxation with r²SCAN+rVV10 in our DFT code (3 atoms): 8 s on 8 vCPUs (AMD EPYC).", "starting structures, relaxed by the learned potential PET-MAD-S 1.6 (47 atoms): 30 s on 4 vCPUs (AMD EPYC).", "r²SCAN+rVV10 relaxations in our DFT code, with searches for lower electronic states, 25 runs (47 to 48 atoms): 68 to 564 s each on 16 vCPUs (AMD EPYC, Intel Xeon).", "a search for resting places and paths, by the learned potential PET-MAD-S 1.6 (48 atoms): 616 s on 8 vCPUs (AMD EPYC).", "r²SCAN+rVV10 climbing elastic band in our DFT code, with a search for lower electronic states at its top, 5 runs (48 atoms): 394 to 1,728 s each on 16 vCPUs (AMD EPYC, Intel Xeon).", "single points in our DFT code, with searches for lower electronic states, by r²SCAN+rVV10, rev-vdW-DF2, RPBE, 5 runs (1 to 48 atoms): 241 to 864 s each on 16 vCPUs (AMD EPYC, Intel Xeon).", "HSE06+rVV10 single point in our DFT code, started from r²SCAN+rVV10's, with searches for lower electronic states, 3 runs (48 atoms): 28 to 43 s each on one H100.", "single points in our DFT code, with searches for lower electronic states, by r²SCAN+rVV10 (47 atoms): 194 s on 16 vCPUs (AMD EPYC).", "HSE06+rVV10 single point in our DFT code, started from r²SCAN+rVV10's, with searches for lower electronic states, 2 runs (1 to 47 atoms): 26 to 29 s each on one H200.", "r²SCAN+rVV10 relaxation of the solid metal in our DFT code (4 atoms): 20 s on 8 vCPUs (AMD EPYC)."]}